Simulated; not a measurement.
{"formula": "Y5Sc4", "space_group": "Fmmm", "property": "relaxed structure and formation energy", "method": {"name": "r²SCAN", "program": "dft", "known_error": "On alloys and other crystals with few anions or none in our tests, it missed measured formation enthalpies by 0.05 eV per atom and volumes by 1.5% on average. Its competing phases and elements may have used any of our builds. Put on one zero, their energies agreed within 0.13 meV per atom in nine of ten, but about one magnetic run in fifty ended in another state."}, "notes": ["A learned potential took the relaxation's first steps, and DFT finished it. No distortion of lower symmetry was looked for, except any that an order of spins or orbitals brings, so the crystal may be unstable against one.", "The hull is built from a list of measured and predicted phases of these elements, in the same method. Most of those were relaxed by a learned potential and then loosely by DFT, which in a few left the potential's cell as it was.", "In our tests the cohesive energies of 22 transition metals missed by 0.4 eV per atom on average, and a compound carries its elements' errors in proportion.", "The states at the Fermi level are averaged over about 0.1 eV.", "A label such as Y1 counts that element's sites, in the structure's order.", "The formation energy is relative to hcp Y (ferromagnetic in r²SCAN, unlike the real metal; the moments lower that metal by about 40 meV per Y atom) and hcp Sc (ferromagnetic in r²SCAN, unlike the real metal; the moments lower that metal by about 40 meV per Sc atom).", "r²SCAN can give a metal moments that are too large, or that the real one lacks, and can choose the wrong order."], "structure": {"cell": {"a": 5.053, "b": 13.967, "c": 15.19}, "sites": [["Y", "4a", 0, 0, 0], ["Y", "16m", 0, 0.1656, 0.1646], ["Sc", "8h", 0, 0.3279, 0], ["Sc", "8i", 0, 0, 0.3309]], "relaxed_in": "r²SCAN", "before_relaxation": {"source": "a calculated one from the Alexandria database", "space_group": "I4/mmm", "cell": {"a": 10.336, "c": 4.831}, "sites": [["Y", "2a", 0, 0, 0], ["Y", "8i", 0.3277, 0, 0], ["Sc", "8h", 0.3331, 0.3331, 0]]}}, "values": {"formation_energy_eV_per_atom": 0.095, "energy_above_hull_meV_per_atom": 95, "cohesive_energy_eV_per_atom": 3.98, "band_gap_eV": 0.0, "states_at_fermi_level_per_eV_per_atom": 1.0, "unenhanced_sommerfeld_coefficient_mJ_per_K2_per_mol_of_atoms": 2.36, "density_g_per_cm3": 3.87, "volume_Å3_per_atom": 29.78, "magnetic_order": "ferromagnetic", "kind_of_order_is_decided_in_this_method": true, "net_moment_μB_per_formula_unit": 1.86, "dimensions_of_bonding": 3, "is_polar": false, "nearest_neighbours_Å": {"Sc–Sc": 3.33, "Y–Sc": 3.37, "Y–Y": 3.41}, "neighbours": {"Y1": "4 Y at 3.41 Å and 8 Sc (4 at 3.49 and 4 at 3.60 Å) [cuboctahedron]", "Y2": "6 Sc at 3.37 to 3.56 Å and 6 Y at 3.41 to 3.62 Å [cuboctahedron]", "Sc1": "4 Sc (2 at 3.33 and 2 at 3.52 Å) and 8 Y (2 at 3.37, 2 at 3.49 and 4 at 3.56 Å) [cuboctahedron]", "Sc2": "8 Y (2 at 3.42, 4 at 3.43 and 2 at 3.60 Å) and 4 Sc (2 at 3.52 and 2 at 3.53 Å) [cuboctahedron]"}, "lowest_mixture_of_other_formulas": [{"formula": "Y", "share_of_atoms": 0.556}, {"formula": "Sc", "share_of_atoms": 0.444}], "energy_above_that_mixture_meV_per_atom": 95}, "notes_on_the_results": {"notes": ["The crystal's relaxation began in space group I4/mmm with 9 atoms in the primitive cell, and didn't keep that symmetry.", "Another structure of this formula, one from Alexandria in space group P6_3/mcm, lies 16 meV per atom below the crystal. That structure has a formation energy of 0.079 eV per atom and 29.1 Å³ per atom, and is listed with 18 atoms in its primitive cell. On its own mesh of k-points, that structure's gap is zero in r²SCAN."]}, "run_times": {"relaxation_and_ground_state": ["The learned potential PET-MAD, first guess at the structure, which DFT may not use (9 atoms): 11 s on 4 vCPUs (AMD EPYC).", "r²SCAN single point, 11 runs (9 atoms): from 10 s (160 k-points, light settings) to 4.4 min (160 k-points, spin-polarised, light settings) on 4 vCPUs (Intel Xeon), summing to 17 min.", "r²SCAN single point, 7 runs (spin-polarised): from 25 s (9 atoms, 320 k-points) to 2.5 min (18 atoms, 175 k-points) on 16 vCPUs (Intel Xeon), summing to 8.5 min.", "r²SCAN relaxation, 6 runs (spin-polarised): from 45 s (9 atoms, 160 k-points, 5 steps) to 3.6 min (9 atoms, 144 k-points, 10 steps) on 16 vCPUs (Intel Xeon), summing to 9.4 min.", "r²SCAN single point with band energies (9 atoms, 320 k-points, bands at 186 k-points, spin-polarised): 57 s on 16 vCPUs (Intel Xeon).", "Together these used 6.2 vCPU-hours."]}}